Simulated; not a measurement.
{"formula": "Ba3IrO7", "space_group": "P4/mbm", "property": "surface energy and work function", "of": {"face": "(0 0 1)", "terminations": ["Ba2O, with 2 O at 1.49 Å beneath it as cut", "2 O, with BaIrO2 at 1.34 Å beneath it as cut"]}, "method": {"name": "r²SCAN on a slab", "program": "dft", "known_error": "In our r²SCAN tests on four faces of Fe and Ni, work functions were 0.25 to 1.0 eV too low, and Fe's mean surface energy matched measurement; other magnets' are untested."}, "notes": ["The slab was started in the crystal's magnetic order, and no other was tried at the face.", "The surface stress is rough: in our test on one face of a metal, it went from 0.8 to 1.9 N/m with the mesh and the thickness.", "The moments are sizes, for each element's outermost atoms, however deep those lie. Each is within a sphere whose radius is about 0.4 of its atom's shortest bond, so a change in that bond at the face changes the value by that alone.", "The cut breaks 29.3 Ba–O (2.67 to 2.84 Å) bonds per nm², for the two new faces together.", "The slab's two sides differ, so its energy and stress are their means, and any pair of numbers is in the order of the terminations.", "The slab is bare and stoichiometric. A learned potential (PET-OMat) chose its cut and starting positions, from which r²SCAN relaxed it, with its middle held. A reconstruction may have been missed, and no other thickness was tried.", "The values leave out spin–orbit coupling.", "The remaining notes are on the crystal's structure and ground state.", "Without a U, r²SCAN can turn an insulating oxide or halide with moments into a metal.", "The magnetic orders were compared without spin–orbit coupling, which is strong on Ir, and can change which is lowest.", "r²SCAN can give a metal moments that are too large, or that the real one lacks, and can choose the wrong order."], "caution": "The crystal's structure or ground state is in some doubt; see the notes after the results.", "values": {"mean_surface_energy_J_per_m2": 0.91, "work_function_eV": [2.41, 6.21], "mean_tensile_surface_stress_averaged_over_directions_N_per_m": 0.4, "outer_atoms_move_out_from_slab_middle_A": [{"Ba": -0.25, "O": -0.15}, {"O": -0.09}], "moment_within_spheres_of_topmost_atoms_μB": [{"Ir": 0.76}, {"Ir": 0.0}], "their_moment_within_spheres_in_the_crystal_μB": [{"Ir": 0.43}, {"Ir": 0.43}]}, "structure": {"cell": {"a": 7.833, "c": 5.663}, "sites": [["Ba", "2a", 0, 0, 0], ["Ba", "4h", 0.1833, 0.6833, 0.5], ["Ir", "2d", 0, 0.5, 0], ["O", "2b", 0, 0, 0.5], ["O", "4g", 0.1701, 0.6701, 0], ["O", "8k", 0.3829, 0.8829, 0.2364]], "relaxed_in": "r²SCAN", "starting_structure": "a calculated one from the Alexandria database", "slab": {"atoms": 44, "thickness_A": 11.3, "surface_cell": {"a": 7.83, "b": 7.83, "gamma": 90.0}}}, "ground_state": {"method": "r²SCAN", "program": "dft", "energy_above_hull_meV_per_atom": 112, "magnetic_order": "ferromagnetic", "kind_of_order_is_decided_in_this_method": false}, "notes_on_the_results": {"notes": ["Another cut of this face gives 0.81 J/m², as the mean of its two sides.", "Another cut of this face gives 0.95 J/m².", "The remaining notes are on the crystal's structure and ground state.", "The magnetic order is undecided, since the lowest states are too close to rank with confidence."]}, "run_times": {"this_property": ["The learned potential PET-OMat, first guess at the structure, which DFT may not use (22 atoms): 13 s on 4 vCPUs (Intel Xeon).", "The learned potential PET-OMat, screening and relaxations of candidate slabs, 6 runs: from 8 s (at most 96 atoms) to 11 min (at most 96 atoms, 9 faces) on 16 vCPUs, summing to 31 min.", "r²SCAN relaxation in a fixed cell, 5 runs (spin-polarised, cell with vacuum): from 85 s (44 atoms, 25 k-points, 6 steps) to 11 min (110 atoms, 10 k-points, 11 steps) on 16 vCPUs (AMD EPYC), summing to 23 min.", "r²SCAN single point, 8 runs (spin-polarised): from 35 s (22 atoms, 588 k-points) to 11 min (110 atoms, 21 k-points, cell with vacuum) on 16 vCPUs, summing to 26 min.", "Together these used 21 vCPU-hours.", "These runs were for 5 cuts of its faces together."]}}